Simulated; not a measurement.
{"layers_of": "Zn", "formula": "Zn", "series": "Only the coverage changes.", "face": "Ni(111)", "about": "Part of a network of reactions for the thermal atomic layer deposition of Ni on itself. The slab was cut from the crystal at rev-vdW-DF2's lattice (a = 3.497 Å), and is 6.1 Å thick, with its lowest 50% of atoms held. It's a magnet in rev-vdW-DF2, with up to 0.7 μB on an atom, and the learned potentials that proposed its structures take no spin. In rev-vdW-DF2's tests of this slab with Cl, CO and an adatom, a finer k-mesh than the energies' moved an energy of adsorption by up to 0.01 eV (0.8%), a wider cell (where the site was the same) by 0.007 eV (0.4%), and more held layers by 0.01 eV (0.6%), where the percentages are of those energies' mean size. r²SCAN+rVV10 makes the clean slab a stronger magnet than rev-vdW-DF2 does (0.81 μB an atom against 0.65), and can stand apart on it: counted from CH₄ and H₂, it puts a C atom 0.48 eV higher, against at most 0.13 on the pure metals without spin.", "method": "Plane-wave PAW DFT in our DFT code. rev-vdW-DF2 made the structures and vibrations, from starts that learned potentials proposed, and r²SCAN+rVV10, optB88-vdW and RPBE are single points on those structures. optB88-vdW is close kin to rev-vdW-DF2, so their agreement shows little. RPBE has no dispersion, so it binds large fragments too weakly, to the slab and to each other. A star marks what is adsorbed. Energies are electronic, with no zero-point energy unless they say so. PET-MAD ran with D3 dispersion. The slab is Ni64, with its lowest 32 atoms held, in a cell of 0.85 nm² by 22.5 Å, with a dipole correction. Its k-mesh is 2×2 shifted for structures and 3×3 shifted for energies, which are extrapolated from a Gaussian smearing of 0.2 eV. Each energy had a search for lower electronic states. rev-vdW-DF2's also tested for a magnet, and the other methods have spin only where it found one. Each layer is the lowest that was found with every copy whole and touching the slab, and with no atom of the slab over about 1.8 Å from its site. It has to repeat with the cell, so an order that doesn't fit is missed. Copies may not come within bonding distance, of about 1.25 single bonds, except by metal, Si or B atoms, or as bare P. Nothing here tests a layer against breaking up, or against a compound of the film.", "known_errors": ["Against 9 binding energies of H, O and small molecules on Ru, Rh and Ir, derived from measurements, the mean absolute error was 0.33 eV (29% of the mean size) in rev-vdW-DF2, 0.49 (43%) in r²SCAN+rVV10, 0.33 (29%) in optB88-vdW and 0.29 (25%) in RPBE. In rev-vdW-DF2, all of them were too strong. RPBE's error is mostly that of NH₃ and two alkanes, which it binds too weakly or not at all. In rev-vdW-DF2, 7 differences between them of over 0.2 eV (0.61 on average) were 25% off, and 100% had the right sign. So rev-vdW-DF2 missed our pass mark (0.2 eV and 25%, with differences under 50% off and 85% right in sign). Trends between faces are barely tested. No measured case had a halogen, a precursor or a large ligand, or was on Mo or a compound.", "Against the 7 densest layers seen in vacuum on Ru and Rh, the mean absolute error was 0.10 of a layer (17% of the mean size) in rev-vdW-DF2, 0.14 (23%) in r²SCAN+rVV10, 0.10 (17%) in optB88-vdW and 0.08 (14%) in RPBE. Ours end where one more molecule binds by under 30 kT, partly at assumed temperatures, and Cl's and Br's were 56% and 31% too dense in rev-vdW-DF2, though slow sticking may limit the measured ones. Against 2 measured falls of binding with coverage on Ru, the mean absolute error was 0.18 eV (41% of the mean size) in rev-vdW-DF2, 0.15 (34%) in r²SCAN+rVV10, 0.18 (40%) in optB88-vdW and 0.07 (16%) in RPBE. So rev-vdW-DF2 met our pass mark (20% in the layers, and 0.2 eV and 50% in the falls). No measured case was of a large ligand, or on Mo or a compound.", "For 42 random fragments and faces, a search twice as long from another seed differed by 0.010 eV a copy on average over 216 counts (4% of their mean change with coverage), and 0.24 at worst, where no atom of the slab had moved by over 0.8 Å. Where one had, it was 0.037 eV a copy on average over 69 counts (11% of their mean change with coverage), and 0.23 at worst.", "In 54 random cases with no spin in the narrower cells, VASP's r²SCAN+rVV10 gave the changes in a copy's mean energy with coverage within 0.011 eV of this program's on average (2.4% of their mean size), and 0.05 eV at worst."], "search": "At each count the learned potential PET-MAD began 64 to 96 relaxations, of ordered and random arrangements and of changes to the lowest. Another learned potential also ranked the lowest, with short anneals. DFT relaxed up to 4 of each count, and a lower one may exist.", "reaction": "Zn(g) → Zn*", "how_to_read": "A further copy's energy is the mean for those added since the row before. Structures have z from the clean slab's highest atom. Only the last listed copy vibrates, with everything else still, and it needn't be a typical one.", "clean_face_in_rev-vdW-DF2": {"sides_Å": [[9.89, 0.0], [-4.95, 8.57]], "repeats_of_its_smallest_cell": 16, "work_function_eV": 5.33, "highest_atoms_Å": "Ni 1.24 0.71 -2.00; Ni 0.00 2.85 -2.00; Ni -1.23 5.00 -2.00; Ni -2.47 7.14 -2.00; Ni 3.71 0.71 -2.00; Ni 2.48 2.85 -2.00; Ni 1.24 4.99 -2.00; Ni 0.00 7.14 -2.00; Ni 6.18 0.71 -2.00; Ni 4.95 2.85 -2.00; Ni 3.71 4.99 -2.00; Ni 2.48 7.14 -2.00; Ni 8.66 0.71 -2.00; Ni 7.42 2.85 -2.00; Ni 6.18 4.99 -2.00; Ni 4.95 7.14 -2.00; Ni 0.00 0.00 0.00; Ni -1.23 2.14 0.00; Ni -2.47 4.28 0.00; Ni -3.71 6.42 0.00; Ni 2.47 0.00 0.00; Ni 1.24 2.14 0.00; Ni 0.00 4.28 0.00; Ni -1.23 6.42 0.00; Ni 4.95 0.00 0.00; Ni 3.71 2.14 0.00; Ni 2.47 4.28 0.00; Ni 1.24 6.42 0.00; Ni 7.42 0.00 0.00; Ni 6.18 2.14 0.00; Ni 4.95 4.28 0.00; Ni 3.71 6.42 0.00"}, "layers": [{"copies": 1, "per_nm²": 1.2, "each_further_copy_eV": {"rev-vdW-DF2": -1.52, "r²SCAN+rVV10": -1.83, "optB88-vdW": -1.49, "RPBE": -1.06, "range": "0.77 eV, 52% of their mean size (0.34 eV without RPBE)", "signs": "agree"}, "in_rev-vdW-DF2": {"copies_by_their_bonds": {"Zn to 3 Ni": 1}, "bonds_to_the_slab_Å": {"Zn–Ni": "2.41"}, "mean_bader_charge_e": 0.24, "work_function_eV": 4.83, "moment_of_the_cell_μB": {"clean": 41.45, "with_it": 41.02}, "largest_move_of_a_slab_atom_Å": 0.03, "the_last_copy's_wavenumbers_cm-1": "71 71 166", "structure_Å": "Zn -1.23 9.28 1.93"}}, {"copies": 4, "per_nm²": 4.7, "each_further_copy_eV": {"rev-vdW-DF2": -1.56, "r²SCAN+rVV10": -2.08, "optB88-vdW": -1.52, "RPBE": -1.11, "range": "0.97 eV, 62% of their mean size (0.56 eV without RPBE)", "signs": "agree"}, "mean_of_all_copies_eV": {"rev-vdW-DF2": -1.55, "r²SCAN+rVV10": -2.02, "optB88-vdW": -1.51, "RPBE": -1.09}, "in_rev-vdW-DF2": {"copies_by_their_bonds": {"Zn to 3 Ni": 4}, "bonds_to_the_slab_Å": {"Zn–Ni": "2.43 to 2.57"}, "to_the_nearest_other_copy_Å": "2.47", "contacts_of_bonding_length_between_copies": {"Zn–Zn": 4}, "mean_bader_charge_e": 0.15, "work_function_eV": 4.66, "moment_of_the_cell_μB": {"clean": 41.45, "with_it": 39.28}, "largest_move_of_a_slab_atom_Å": 0.04, "the_last_copy's_wavenumbers_cm-1": "38 145 182", "structure_Å": "Zn 1.25 8.00 2.02; Zn -3.70 8.01 2.02; Zn 3.72 8.00 2.02; Zn -1.22 8.02 2.02"}}, {"copies": 6, "per_nm²": 7.1, "each_further_copy_eV": {"rev-vdW-DF2": -1.76, "r²SCAN+rVV10": -2.25, "optB88-vdW": -1.7, "RPBE": -1.32, "range": "0.93 eV, 53% of their mean size (0.55 eV without RPBE)", "signs": "agree"}, "mean_of_all_copies_eV": {"rev-vdW-DF2": -1.62, "r²SCAN+rVV10": -2.1, "optB88-vdW": -1.58, "RPBE": -1.17}, "in_rev-vdW-DF2": {"copies_by_their_bonds": {"Zn to 3 Ni": 6}, "bonds_to_the_slab_Å": {"Zn–Ni": "2.40 to 2.52"}, "to_the_nearest_other_copy_Å": "2.62 to 2.63", "contacts_of_bonding_length_between_copies": {"Zn–Zn": 9}, "mean_bader_charge_e": 0.14, "work_function_eV": 4.57, "moment_of_the_cell_μB": {"clean": 41.45, "with_it": 38.52}, "largest_move_of_a_slab_atom_Å": 0.04, "the_last_copy's_wavenumbers_cm-1": "69 135 153", "structure_Å": "Zn 4.87 2.78 2.03; Zn 6.21 5.10 2.03; Zn 7.54 2.79 2.03; Zn 2.58 1.49 2.03; Zn -3.71 7.73 2.03; Zn 4.86 10.05 2.03"}}, {"copies": 8, "per_nm²": 9.4, "each_further_copy_eV": {"rev-vdW-DF2": -1.67, "r²SCAN+rVV10": -2.06, "optB88-vdW": -1.65, "RPBE": -1.15, "range": "0.91 eV, 56% of their mean size (0.41 eV without RPBE)", "signs": "agree"}, "mean_of_all_copies_eV": {"rev-vdW-DF2": -1.63, "r²SCAN+rVV10": -2.09, "optB88-vdW": -1.59, "RPBE": -1.16}, "in_rev-vdW-DF2": {"copies_by_their_bonds": {"Zn to 3 Ni": 8}, "bonds_to_the_slab_Å": {"Zn–Ni": "2.45"}, "to_the_nearest_other_copy_Å": "2.83", "contacts_of_bonding_length_between_copies": {"Zn–Zn": 12}, "mean_bader_charge_e": 0.13, "work_function_eV": 4.4, "moment_of_the_cell_μB": {"clean": 41.45, "with_it": 37.29}, "largest_move_of_a_slab_atom_Å": 0.04, "the_last_copy's_wavenumbers_cm-1": "79 84 156", "structure_Å": "Zn 1.27 4.98 2.01; Zn 8.68 0.70 2.01; Zn 3.72 3.56 2.01; Zn 1.24 7.85 2.01; Zn 1.24 -0.72 2.01; Zn 6.21 4.98 2.01; Zn 3.74 0.71 2.01; Zn 8.66 3.56 2.01"}}, {"copies": 10, "per_nm²": 11.8, "each_further_copy_eV": {"rev-vdW-DF2": -1.76, "r²SCAN+rVV10": -2.53, "optB88-vdW": -1.64, "RPBE": -1.3, "range": "1.23 eV, 68% of their mean size (0.89 eV without RPBE)", "signs": "agree"}, "mean_of_all_copies_eV": {"rev-vdW-DF2": -1.66, "r²SCAN+rVV10": -2.18, "optB88-vdW": -1.6, "RPBE": -1.19}, "in_rev-vdW-DF2": {"copies_by_their_bonds": {"Zn to 3 Ni": 10}, "bonds_to_the_slab_Å": {"Zn–Ni": "2.42 to 2.60"}, "to_the_nearest_other_copy_Å": "2.62 to 2.68", "contacts_of_bonding_length_between_copies": {"Zn–Zn": 21}, "mean_bader_charge_e": 0.11, "work_function_eV": 4.64, "moment_of_the_cell_μB": {"clean": 41.45, "with_it": 37.0}, "largest_move_of_a_slab_atom_Å": 0.06, "the_last_copy's_wavenumbers_cm-1": "88 135 149", "structure_Å": "Zn 3.79 3.76 2.06; Zn -3.80 5.05 2.07; Zn -1.09 7.68 2.07; Zn -1.10 5.05 2.07; Zn 1.18 3.76 2.06; Zn -3.83 7.68 2.06; Zn 5.17 1.39 2.07; Zn -2.45 2.71 2.07; Zn 2.49 1.42 2.16; Zn -0.20 1.38 2.06"}}, {"copies": 12, "per_nm²": 14.2, "each_further_copy_eV": {"rev-vdW-DF2": -1.75, "r²SCAN+rVV10": -2.34, "optB88-vdW": -1.67, "RPBE": -1.24, "range": "1.10 eV, 63% of their mean size (0.67 eV without RPBE)", "signs": "agree"}, "mean_of_all_copies_eV": {"rev-vdW-DF2": -1.67, "r²SCAN+rVV10": -2.2, "optB88-vdW": -1.61, "RPBE": -1.2}, "in_rev-vdW-DF2": {"copies_by_their_bonds": {"Zn to 3 Ni": 12}, "bonds_to_the_slab_Å": {"Zn–Ni": "2.46 to 2.62"}, "to_the_nearest_other_copy_Å": "2.61 to 2.63", "contacts_of_bonding_length_between_copies": {"Zn–Zn": 27}, "mean_bader_charge_e": 0.1, "work_function_eV": 4.71, "moment_of_the_cell_μB": {"clean": 41.45, "with_it": 36.64}, "largest_move_of_a_slab_atom_Å": 0.11, "the_last_copy's_wavenumbers_cm-1": "109 128 140", "structure_Å": "Zn -1.11 4.93 2.13; Zn 6.09 4.93 2.12; Zn -0.18 1.31 2.08; Zn 1.15 3.62 2.12; Zn 3.82 3.62 2.12; Zn 4.76 7.24 2.08; Zn 2.49 1.30 2.12; Zn 2.48 5.92 2.08; Zn -2.46 7.25 2.12; Zn 0.21 7.24 2.08; Zn 7.43 2.62 2.08; Zn 5.15 1.31 2.07"}}, {"copies": 14, "per_nm²": 16.5, "each_further_copy_eV": {"rev-vdW-DF2": -1.38, "r²SCAN+rVV10": -2.3, "optB88-vdW": -1.24, "RPBE": -0.77, "range": "1.53 eV, 108% of their mean size (1.06 eV without RPBE)", "signs": "agree"}, "mean_of_all_copies_eV": {"rev-vdW-DF2": -1.63, "r²SCAN+rVV10": -2.22, "optB88-vdW": -1.56, "RPBE": -1.14}, "in_rev-vdW-DF2": {"copies_by_their_bonds": {"Zn to 3 Ni": 14}, "bonds_to_the_slab_Å": {"Zn–Ni": "2.44 to 2.62"}, "to_the_nearest_other_copy_Å": "2.42 to 2.63", "contacts_of_bonding_length_between_copies": {"Zn–Zn": 36}, "mean_bader_charge_e": 0.09, "work_function_eV": 4.75, "moment_of_the_cell_μB": {"clean": 41.45, "with_it": 36.65}, "largest_move_of_a_slab_atom_Å": 0.04, "the_last_copy's_wavenumbers_cm-1": "110 138 187", "structure_Å": "Zn 4.96 2.84 2.06; Zn 2.68 1.54 2.13; Zn 2.52 5.65 2.14; Zn 1.31 3.56 2.14; Zn 7.24 1.53 2.12; Zn 0.01 1.43 2.19; Zn -2.50 5.65 2.15; Zn 3.71 7.84 2.19; Zn 0.01 5.70 2.23; Zn -3.69 7.84 2.19; Zn -1.29 3.55 2.15; Zn 1.23 7.91 2.15; Zn -1.20 7.91 2.15; Zn 4.95 5.48 2.13"}}, {"copies": 16, "per_nm²": 18.9, "each_further_copy_eV": {"rev-vdW-DF2": -1.45, "r²SCAN+rVV10": -2.44, "optB88-vdW": -1.27, "RPBE": -0.88, "range": "1.56 eV, 103% of their mean size (1.17 eV without RPBE)", "signs": "agree"}, "mean_of_all_copies_eV": {"rev-vdW-DF2": -1.61, "r²SCAN+rVV10": -2.24, "optB88-vdW": -1.53, "RPBE": -1.1}, "in_rev-vdW-DF2": {"copies_by_their_bonds": {"Zn to 3 Ni": 16}, "bonds_to_the_slab_Å": {"Zn–Ni": "2.59 to 2.60"}, "to_the_nearest_other_copy_Å": "2.47", "contacts_of_bonding_length_between_copies": {"Zn–Zn": 48}, "mean_bader_charge_e": 0.08, "work_function_eV": 4.72, "moment_of_the_cell_μB": {"clean": 41.45, "with_it": 36.48}, "largest_move_of_a_slab_atom_Å": 0.03, "the_last_copy's_wavenumbers_cm-1": "87 205 207", "structure_Å": "Zn 4.95 1.42 2.20; Zn 2.47 1.42 2.20; Zn 2.47 5.71 2.20; Zn 1.24 3.56 2.20; Zn 7.42 1.42 2.20; Zn 0.00 1.42 2.20; Zn -2.47 5.71 2.20; Zn 3.71 7.85 2.20; Zn 0.00 5.71 2.20; Zn -3.71 7.85 2.20; Zn -1.24 3.56 2.20; Zn 1.24 7.85 2.20; Zn -1.24 7.85 2.20; Zn 6.18 3.56 2.19; Zn 3.71 3.56 2.19; Zn 4.95 5.71 2.20"}}], "denser_layers": "With 17 copies PET-MAD's relaxations left no such layer: a copy rose out of contact with the slab (32 starts). DFT didn't try that count. So the last row is where the search ended, and a real layer may saturate before or after it.", "unevenness": "In rev-vdW-DF2 these counts lie above patches of a thinner and a denser layer: 4 (0.49 eV a cell), 6 (0.31 eV a cell), 8 (0.32 eV a cell). Either the copies gather into islands, or the cell or the search missed a lower arrangement.", "whether_the_methods_agree_on_further_copies": {"margin_eV": 0.05, "on_each_member's_sign": {"agree": 8, "disagree": 0}, "on_each_pair's_order": {"agree": 10, "disagree": 10, "too_close_to_tell": 8}}, "at_equilibrium": {"about": "Which of these counts, or none, has the lowest free energy under 10 Pa of Zn as an ideal gas. Every copy is given the last one's harmonic vibrations, or the nearest row's where that copy isn't bound as most are, with modes under 50 cm⁻¹ raised to that. The entropy of their arrangement is left out, so it's rough, and it says nothing of how fast the layer forms, or of whether it reacts instead.", "°C": [200, 300, 400], "copies": {"rev-vdW-DF2": ["16 or more", "16 or more", 12], "r²SCAN+rVV10": ["16 or more", "16 or more", "16 or more"], "optB88-vdW": ["16 or more", 12, 12], "RPBE": [12, 12, 0]}, "the_next_lowest_in_rev-vdW-DF2": ["14, at +0.70 eV a cell", "14, at +0.25 eV a cell", "14, at +0.35 eV a cell"]}, "run_times": ["a search for a fragment's layers with the learned potential PET-MAD (84 atoms): 872 s on 16 vCPUs (AMD EPYC).", "anneals by molecular dynamics, and relaxations with a learned potential, and not DFT, 8 runs (65 to 80 atoms): 77 to 141 s each on one shared H100.", "relaxations with a learned potential, and not DFT, 8 runs (65 to 80 atoms): 1 to 2 s each on one shared H100.", "rev-vdW-DF2 relaxation of a slab in our DFT code, 31 runs (64 to 80 atoms): 77 to 588 s each on 16 vCPUs (AMD EPYC, Intel Xeon).", "rev-vdW-DF2 single point on a slab in our DFT code, with a search for lower electronic states, 10 runs (64 to 80 atoms): 139 to 496 s each on 16 vCPUs (AMD EPYC, Intel Xeon).", "r²SCAN+rVV10 single point on a slab in our DFT code, with a search for lower electronic states, 9 runs (64 to 80 atoms): 418 to 1,345 s each on 16 vCPUs (AMD EPYC, Intel Xeon).", "optB88-vdW single point on a slab in our DFT code, with a search for lower electronic states, 9 runs (64 to 80 atoms): 158 to 354 s each on 16 vCPUs (AMD EPYC, Intel Xeon).", "RPBE single point on a slab in our DFT code, with a search for lower electronic states, 9 runs (64 to 80 atoms): 119 to 460 s each on 16 vCPUs (AMD EPYC, Intel Xeon).", "rev-vdW-DF2 force constants of an adsorbate by finite differences in our DFT code, 8 runs (65 to 80 atoms): 128 to 460 s each on 16 vCPUs (AMD EPYC, Intel Xeon)."]}